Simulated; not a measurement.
{"formula": "CsGd(SO4)2", "space_group": "P-3", "property": "Mössbauer parameters", "of": {"nucleus": "155Gd"}, "method": {"name": "r²SCAN", "program": "dft", "known_error": "In our tests its isomer shifts missed 17 measured ones by 0.02 mm/s on average, of a range of 0.7."}, "notes": ["The parameters are for atoms at rest. Velocities are for the γ ray of 86.5 keV. The coupling is eQVzz, for the ground level's tabulated quadrupole moment Q of +1270 mb (Stone, IAEA, INDC(NDS)-0833, 2021).", "The isomer shift is against a source in SmPd₃, from the density at the nucleus by a straight line that is fitted to the measured shifts of 17 sites. Thirteen of those sites are in closely related silicides, and none is in an oxide. In our tests on three metals, Vzz was 0.4 to 1.6 times the measured one.", "Spin–orbit coupling is left out, which can move the gradients at and beside Gd. In our tests it moved some heavy elements' by next to nothing, and Bi's in Bi₂Se₃ by over half.", "The gradients are those of the magnetic state, whose order, uneven filling of the orbitals or slight distortion can give a site a gradient or an asymmetry that the structure's symmetry forbids.", "The remaining notes are on the crystal's structure and ground state.", "The gap in r²SCAN is typically 20 to 30% too narrow, by our tests.", "r²SCAN can choose the wrong magnetic order, or give one to a crystal that really has none."], "caution": "The crystal's structure or ground state is in some doubt; see the notes after the results.", "structure": {"cell": {"a": 5.361, "c": 8.753}, "sites": [["Cs", "1a", 0, 0, 0], ["Gd", "1b", 0, 0, 0.5], ["S", "2d", "1/3", "2/3", 0.2812], ["O", "2d", "1/3", "2/3", 0.1156], ["O", "6g", 0.1145, 0.3798, 0.3415]], "relaxed_in": "r²SCAN", "starting_structure": "a guess, made by putting other elements into another crystal's structure, and relaxing or resizing it with learned potentials"}, "values": {"sites": {"Gd": {"isomer_shift_mm_per_s": 0.57, "quadrupole_coupling_mm_per_s": -1.86, "Vzz_1e21_V_per_m2": -4.23, "asymmetry": 0, "Vzz_axis": "along c"}}}, "ground_state": {"method": "r²SCAN", "program": "dft", "energy_above_hull_meV_per_atom": 0, "magnetic_order": "ferromagnetic", "kind_of_order_is_decided_in_this_method": false}, "notes_on_the_results": {"notes": ["No hyperfine field is given, since in our tests at Eu and Gd its contact part was 3 to 8 times the whole measured field.", "The remaining notes are on the crystal's structure and ground state.", "The magnetic order is undecided, since the lowest states are too close to rank with confidence."]}, "run_times": {"this_property": ["r²SCAN single point with electric field gradients (12 atoms, 192 k-points, spin-polarised): 35 s on 16 vCPUs (Intel Xeon)."]}}